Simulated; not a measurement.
{"formula": "Sr3YCoO6", "space_group": "R-3c", "property": "spin–orbit splittings at the band edges", "method": {"name": "r²SCAN with spin–orbit coupling", "program": "dft", "known_error": "In our tests on 11 semiconductors with no atom heavier than tellurium, r²SCAN's split-off energies were typically 5% under the measured ones (in Carrier and Wei, arXiv:cond-mat/0403409), while its gaps are usually too narrow, and its spin splittings have had only one test against measurement (Sakano et al., arXiv:1205.3005)."}, "notes": ["The bands, and so the gap, were made self-consistent with spin–orbit coupling, with no atom moved.", "The crystal has an inversion, which with time reversal keeps every level twofold, so no band's spins are split.", "Coordinates of k are in the reciprocal axes of the conventional cell.", "The remaining notes are on the crystal's structure and ground state.", "In a compound of low-spin Fe, Co or Ni without moments, the gap in r²SCAN+U can be too wide as well as too narrow."], "structure": {"cell": {"a": 9.689, "c": 11.137}, "sites": [["Sr", "18e", 0.3689, 0, 0.25], ["Y", "6a", 0, 0, 0.25], ["Co", "6b", 0, 0, 0], ["O", "36f", 0.0214, 0.1736, 0.393]], "relaxed_in": "r²SCAN+U (U = 2.3 eV on Co)", "starting_structure": "a guess, made by putting other elements into another crystal's structure, and relaxing or resizing it with learned potentials"}, "values": {"r²SCAN_gap_without_the_coupling_eV": 2.26, "r²SCAN_gap_with_the_coupling_eV": 2.25, "valence_top_at": "Γ", "conduction_bottom_at": "near k = (0.4, 0, 0.65)", "valence_spin_splitting_meV": 0, "valence_spin_splitting_coefficient_α_eV_Å": 0, "conduction_spin_splitting_meV": 0, "conduction_spin_splitting_coefficient_α_eV_Å": 0}, "ground_state": {"method": "r²SCAN+U", "program": "dft", "energy_above_hull_meV_per_atom": 0, "magnetic_order": "none"}, "notes_on_the_results": {"notes": ["Without the coupling, neither edge is a threefold level that lies clear of the other bands, so no split-off energy is given."]}, "run_times": {"this_property": ["r²SCAN single point, 2 runs (22 atoms): 8 s (32 k-points) and 18 s (128 k-points) on 4 vCPUs (AMD EPYC).", "r²SCAN single point with band energies (22 atoms, 32 k-points, bands at 43 k-points): 10 s on 16 vCPUs (AMD EPYC).", "r²SCAN single point with band energies (22 atoms, 32 k-points, bands at 15 k-points): 12 s on 4 vCPUs (AMD EPYC).", "r²SCAN+SOC single point with band energies (22 atoms, 32 k-points, with a search for the band edges over many further k-points): 15 s on 16 vCPUs (AMD EPYC).", "Together these used 9.2 vCPU-minutes."]}}